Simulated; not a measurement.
{"formula": "PtSO4", "space_group": "Cc", "property": "Bader charges", "method": {"name": "r²SCAN+rVV10, with Bader's analysis of the density", "program": "our DFT code", "known_error": "In our tests on over 100 crystals, our DFT code's and VASP's mean charges of an element differed by 0.01 e in the median, and by about 0.3 e at most, in perchlorates, where our DFT code's match a calculation with all the electrons."}, "notes": ["A Bader charge is not an oxidation state: in a salt it's usually smaller, and in an alloy it also counts how the atoms share the space.", "Our own script averages the atoms' charges, and gives any maximum of the density on a bond between two like atoms of a non-metal or metalloid to those atoms.", "The values leave out spin–orbit coupling.", "The remaining notes are on the crystal's structure and ground state.", "In our tests on compounds of Rh, Ir, Pd, Pt or Au with oxygen or a halogen, the gap in r²SCAN+rVV10 was typically 30 to 50% narrower than HSE06's, which may itself be too wide.", "With spin–orbit coupling a gap in r²SCAN+rVV10 is usually too narrow, so it needn't be nearer the real one than the gap without."], "caution": "The crystal's structure or ground state is in some doubt; see the notes after the results.", "values": {"mean_charges_e": {"Pt": 1.07, "S": 4.05, "O": -1.28}, "mean_basin_volumes_Å3": {"Pt": 22.2, "S": 3.7, "O": 14.0}}, "structure": {"cell": {"a": 8.634, "b": 8.635, "c": 9.067, "beta": 103.35}, "sites": [["Pt", "4a", 0, 0.0577, 0], ["Pt", "4a", 0.0404, 0.4396, 0.6744], ["S", "4a", 0.2702, 0.1902, 0.5872], ["S", "4a", 0.2702, 0.3099, 0.0872], ["O", "4a", 0.119, 0.2548, 0.9877], ["O", "4a", 0.1663, 0.2422, 0.6871], ["O", "4a", 0.1924, 0.0658, 0.4821], ["O", "4a", 0.2409, 0.4381, 0.1863], ["O", "4a", 0.3008, 0.3175, 0.4879], ["O", "4a", 0.3495, 0.1861, 0.1915], ["O", "4a", 0.3702, 0.362, 0.9834], ["O", "4a", 0.4191, 0.1351, 0.6914]], "relaxed_in": "r²SCAN+rVV10", "starting_structure": "a calculated one from the Open Quantum Materials Database"}, "ground_state": {"method": "r²SCAN+rVV10", "program": "our DFT code", "energy_above_hull_meV_per_atom": 45, "magnetic_order": "none"}, "notes_on_the_results": {"notes": ["The remaining notes are on the crystal's structure and ground state.", "The crystal lies 45 meV per atom above another structure of this formula, one from OQMD in space group P4_2/m."]}, "run_times": {"this_property": ["Our DFT code, r²SCAN+rVV10 single point with Bader charges (24 atoms, 147 k-points): 53 s on 16 vCPUs (Intel Xeon)."]}}